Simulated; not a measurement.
{"material": "amorphous SiO₂/largely crystalline HfO₂ with an oxide layer of 50% La and 50% Th", "family": "dipole layers between amorphous silica and largely crystalline hafnia", "design": {"dopant": "Th", "codopant": "La", "share": 50}, "added_cations_1e14_per_cm2": {"La": 3.63, "Th": 3.63}, "method": "Learned potentials made this structure. NEP89 quenched the two films, and PET-MAD relaxed them, and then, with every mass set to 25 u, melted the middle of the stack at 5000 K, held it at 3200 K for 4.5 ps, cooled it to 1400 K in 9 ps and then to 100 K, and relaxed it. r²SCAN at 500 eV (PAW, Γ point, dipole correction) then relaxed it for up to 12 steps, towards 0.12 eV/Å. Atoms tagged 0 stayed where the potentials put them, and those tagged 2 moved as one body. The undoped stacks' and crystalline oxides' values were calculated beforehand in the DFT code, with the same PAW files. A threshold shift is the vacuum step of a blank, which is the same stack with a layer of HfO₂, less this stack's.", "check_against_measurements": "This method missed its check: for six elements, differences between mean shifts were 0.32 V off, where 0.25 was allowed and predicting no change gives 0.44. That supports a large change's direction, and not its size. The other quantities are unchecked. No measured shift was compared for Th.", "limits": "There is no silicon channel, gate metal or fixed charge, and the layer was put at the interface by hand. The potentials have no explicit long-range electrostatics. PET-MAD's energies favour large dipoles more than r²SCAN's do, so it probably exaggerates differences between layers. The slab's free faces can set its gap. The melt's height is fixed by an assumed volume for each oxide, which the added thickness mostly repeats.", "note": "This is one small glass. Its step scatters from glass to glass by 0.6 to 1.2 V, depending on the layer, so only the mean of many is a prediction. A state's shares are as the DFT code divides it among the atoms, and another division would give other shares.", "zero_of_the_shifts": "The blank only adds HfO₂ to HfO₂, which should shift nothing, yet its vacuum step lies 0.26 ± 0.05 V from that of the stack with no layer, for an unknown cause. So the zero of these shifts is unsure by about that much, and those from the blank were mostly more negative than the measured ones.", "threshold_shift_of_all_cells_V": {"mean": -0.472, "standard_error": 0.069, "cells": 128, "mean_from_the_stack_with_no_layer": -0.207}, "r2SCAN": {"vacuum_step_hafnia_less_silica_eV": -1.929, "slab_gap_eV": 4.089, "highest_filled_state_shares": {"O": 0.96, "Si": 0.02, "Hf": 0.0, "La": 0.01, "Th": 0.01}, "lowest_empty_state_shares": {"O": 0.39, "Si": 0.0, "Hf": 0.61, "La": 0.0, "Th": 0.0}, "threshold_shift_V": 0.071, "largest_force_left_eV_per_angstrom": 0.081, "dopants": {"La": {"effective_coordination_number": 5.04, "oxygen_bond_angstrom": 2.413, "share_of_its_oxygens_on_Si": 0.43, "share_of_its_oxygens_on_Hf": 0.62}, "Th": {"effective_coordination_number": 5.5, "oxygen_bond_angstrom": 2.313, "share_of_its_oxygens_on_Si": 0.57, "share_of_its_oxygens_on_Hf": 0.43}}, "Si_O_Si_bridges": 39, "oxygens_on_one_Si": 18, "O_O_bonds": 0}, "structure_from_the_learned_potentials": {"cell_angstrom": [10.5, 10.5, 30.0], "elements": "O O Si O Si O O O O O Si Si O O O O O O O Si O O Si O O O O O Si O O O O Si O Si O Si O O Si O O O Si O O O Si O Si Si Si Si Si O O O O O O O O O Si Si Si Si O Si O Si Hf O O O Hf Hf O O O O O O Hf Hf O O O O O O O O O O O O O O O Hf Hf O O Hf Hf O O Hf Hf O O O Hf O O Hf Hf Hf O Hf O O O O O Hf O O Hf Hf O Hf O O O O Hf Hf O O Hf Hf O La O O O Th Th O La O O O Th La O O O La O Th O O", "tags": "0001001101111000001110110011010100000101011001001011111111001111100000001122122121212221211112212222221121111222212211221121211222112111121211121111111111111111111111", "positions_angstrom": [[3.497, 2.172, 6.412], [4.709, 10.22, 8.739], [0.591, 2.062, 8.774], [7.448, 2.57, 9.507], [2.102, 1.363, 6.422], [1.678, 7.81, 5.314], [0.66, 2.125, 10.354], [1.458, 10.102, 16.637], [9.574, 1.588, 8.43], [8.419, 0.228, 10.597], [6.044, 3.363, 9.361], [6.077, 3.117, 15.893], [5.442, 3.408, 10.899], [1.025, 2.388, 5.756], [9.637, 4.157, 6.505], [4.038, 8.484, 5.966], [7.383, 0.137, 8.381], [5.687, 0.768, 6.572], [7.118, 6.798, 13.704], [6.318, 8.2, 13.53], [9.891, 6.265, 13.217], [10.448, 8.305, 9.047], [4.473, 10.158, 10.316], [5.707, 2.609, 17.429], [1.365, 6.654, 7.694], [8.922, 6.267, 8.125], [8.313, 7.956, 10.312], [10.23, 6.135, 10.562], [2.509, 8.99, 6.072], [0.65, 4.12, 12.03], [2.26, 10.498, 5.547], [2.326, 7.775, 9.964], [4.19, 7.248, 8.343], [8.236, 1.189, 9.249], [9.948, 6.637, 5.779], [6.011, 10.142, 7.713], [7.526, 5.428, 6.085], [3.914, 7.363, 9.933], [5.747, 3.474, 6.487], [2.685, 10.199, 13.534], [4.978, 2.168, 7.026], [4.7, 3.022, 15.026], [1.791, 6.425, 12.487], [4.911, 2.234, 8.669], [9.001, 5.64, 6.634], [4.701, 8.597, 10.652], [5.216, 6.1, 6.447], [1.629, 1.094, 7.97], [10.399, 2.701, 15.784], [0.963, 3.523, 8.134], [2.723, 0.768, 12.326], [9.439, 7.086, 9.48], [0.353, 5.708, 12.044], [5.4, 2.039, 11.864], [8.364, 9.243, 11.328], [4.232, 6.03, 10.739], [4.629, 7.746, 16.804], [9.867, 1.29, 15.119], [6.573, 4.87, 8.54], [2.074, 9.091, 7.625], [1.402, 1.632, 12.638], [5.533, 0.671, 10.993], [6.548, 2.096, 12.937], [2.998, 0.128, 10.857], [0.292, 2.547, 11.881], [6.244, 4.941, 6.932], [4.938, 7.596, 6.974], [1.471, 7.997, 8.62], [6.199, 8.6, 7.247], [1.042, 6.544, 6.096], [1.518, 5.007, 5.812], [0.704, 3.779, 6.531], [9.834, 9.265, 20.479], [4.65, 10.032, 21.0], [6.393, 6.559, 22.871], [9.893, 4.036, 22.681], [6.589, 3.834, 20.534], [8.143, 5.444, 23.163], [8.139, 9.323, 24.617], [8.143, 0.004, 20.952], [6.393, 4.035, 22.679], [8.136, 5.309, 21.063], [2.893, 6.559, 22.872], [9.914, 8.013, 15.371], [4.642, 5.445, 23.163], [1.141, 0.196, 23.149], [8.146, 6.884, 24.683], [8.466, 2.908, 20.02], [9.892, 1.316, 22.863], [1.457, 2.825, 15.368], [0.916, 2.926, 20.353], [3.046, 2.009, 17.439], [4.676, 4.85, 20.839], [4.64, 9.324, 24.621], [4.643, 6.884, 24.686], [8.201, 8.01, 20.698], [6.39, 9.287, 22.667], [4.641, 4.07, 24.632], [9.893, 6.562, 22.861], [4.64, 1.628, 24.678], [9.893, 9.29, 22.665], [6.393, 8.034, 24.253], [10.145, 9.076, 17.054], [6.162, 7.693, 19.288], [2.893, 9.285, 22.667], [8.038, 6.66, 19.181], [9.867, 4.176, 20.563], [1.41, 7.609, 17.343], [6.773, 5.014, 18.919], [1.142, 5.444, 23.162], [9.893, 8.032, 24.248], [1.143, 4.07, 24.634], [1.142, 1.628, 24.68], [9.581, 4.037, 15.36], [2.893, 8.033, 24.254], [2.892, 1.311, 22.861], [4.782, 7.709, 13.321], [4.642, 1.295, 18.597], [9.893, 2.778, 24.261], [6.392, 2.777, 24.259], [3.362, 2.247, 19.908], [3.052, 8.887, 17.408], [8.141, 4.07, 24.635], [9.889, 5.465, 18.996], [2.891, 4.035, 22.678], [6.637, 4.635, 15.826], [1.168, 5.36, 21.049], [4.641, 0.195, 23.147], [1.138, 6.883, 24.683], [6.392, 1.312, 22.865], [6.4, 8.937, 16.881], [2.775, 4.014, 20.548], [8.142, 1.628, 24.681], [2.762, 9.185, 20.62], [1.178, 0.002, 20.966], [8.267, 9.889, 16.852], [3.207, 7.74, 19.222], [1.141, 9.323, 24.62], [1.139, 6.613, 19.117], [8.142, 0.198, 23.148], [2.555, 5.105, 18.849], [7.55, 7.187, 17.128], [6.52, 9.314, 20.49], [2.892, 2.777, 24.257], [6.535, 9.178, 14.841], [4.046, 5.714, 12.858], [3.914, 1.911, 12.573], [7.042, 9.147, 12.334], [3.018, 10.271, 18.922], [3.137, 1.43, 15.336], [8.163, 0.888, 13.842], [9.353, 2.188, 12.439], [8.019, 1.504, 18.146], [4.441, 10.356, 16.693], [10.199, 2.462, 17.406], [10.006, 10.468, 18.809], [8.494, 5.941, 15.184], [0.762, 8.383, 13.576], [9.737, 7.951, 18.712], [7.244, 2.001, 15.596], [9.588, 9.346, 12.403], [4.771, 5.951, 18.279], [6.242, 10.256, 18.602], [1.294, 1.434, 18.768], [5.995, 2.091, 19.898], [1.025, 8.005, 20.581]]}, "structure_after_r2SCAN": {"cell_angstrom": [10.5, 10.5, 30.0], "elements": "O O Si O Si O O O O O Si Si O O O O O O O Si O O Si O O O O O Si O O O O Si O Si O Si O O Si O O O Si O O O Si O Si Si Si Si Si O O O O O O O O O Si Si Si Si O Si O Si Hf O O O Hf Hf O O O O O O Hf Hf O O O O O O O O O O O O O O O Hf Hf O O Hf Hf O O Hf Hf O O O Hf O O Hf Hf Hf O Hf O O O O O Hf O O Hf Hf O Hf O O O O Hf Hf O O Hf Hf O La O O O Th Th O La O O O Th La O O O La O Th O O", "tags": "0001001101111000001110110011010100000101011001001011111111001111100000001122122121212221211112212222221121111222212211221121211222112111121211121111111111111111111111", "positions_angstrom": [[3.497, 2.172, 6.412], [4.709, 10.22, 8.739], [0.591, 2.062, 8.774], [7.462, 2.578, 9.469], [2.102, 1.363, 6.422], [1.678, 7.81, 5.314], [0.709, 2.168, 10.344], [1.945, 10.691, 16.474], [9.574, 1.588, 8.43], [8.491, 0.265, 10.566], [6.062, 3.371, 9.347], [6.366, 3.694, 15.673], [5.556, 3.433, 10.915], [1.025, 2.388, 5.756], [9.637, 4.157, 6.505], [4.038, 8.484, 5.966], [7.383, 0.137, 8.381], [5.687, 0.768, 6.572], [7.306, 6.998, 13.525], [6.464, 8.379, 13.472], [10.116, 6.499, 13.082], [10.448, 8.305, 9.047], [4.479, 10.182, 10.313], [5.997, 3.265, 17.219], [1.365, 6.654, 7.694], [8.922, 6.267, 8.125], [8.368, 7.956, 10.345], [10.337, 6.123, 10.495], [2.509, 8.99, 6.072], [0.724, 4.175, 12.039], [2.26, 10.498, 5.547], [2.34, 7.788, 9.96], [4.19, 7.248, 8.343], [8.236, 1.189, 9.249], [9.948, 6.637, 5.779], [6.011, 10.142, 7.713], [7.526, 5.428, 6.085], [3.934, 7.368, 9.938], [5.747, 3.474, 6.487], [2.901, 10.366, 13.541], [4.978, 2.168, 7.026], [5.021, 3.636, 14.735], [2.0, 6.44, 12.379], [4.911, 2.234, 8.669], [9.001, 5.64, 6.634], [4.676, 8.624, 10.672], [5.216, 6.1, 6.447], [1.629, 1.094, 7.97], [10.79, 3.197, 15.624], [0.963, 3.523, 8.134], [2.81, 0.886, 12.305], [9.459, 7.078, 9.482], [0.541, 5.776, 11.964], [5.5, 2.056, 11.852], [8.421, 9.298, 11.308], [4.334, 6.05, 10.724], [5.103, 8.258, 16.623], [10.131, 1.772, 15.14], [6.573, 4.87, 8.54], [2.074, 9.091, 7.625], [1.444, 1.665, 12.615], [5.538, 0.712, 10.953], [6.592, 1.953, 12.973], [3.007, 0.188, 10.853], [0.355, 2.615, 11.857], [6.244, 4.941, 6.932], [4.938, 7.596, 6.974], [1.471, 7.997, 8.62], [6.199, 8.6, 7.247], [1.042, 6.544, 6.096], [1.518, 5.007, 5.812], [0.704, 3.779, 6.531], [10.347, 9.844, 20.214], [5.186, 10.626, 20.748], [6.944, 7.154, 22.621], [10.444, 4.631, 22.431], [7.14, 4.402, 20.298], [8.694, 6.038, 22.913], [8.69, 9.918, 24.367], [8.675, 0.598, 20.717], [6.944, 4.629, 22.429], [8.691, 5.902, 20.824], [3.443, 7.153, 22.622], [10.394, 8.506, 15.151], [5.193, 6.039, 22.913], [1.692, 0.791, 22.899], [8.697, 7.479, 24.433], [9.006, 3.504, 19.765], [10.443, 1.91, 22.613], [1.823, 3.243, 15.103], [1.472, 3.522, 20.175], [3.465, 2.536, 17.221], [5.229, 5.434, 20.59], [5.191, 9.919, 24.37], [5.194, 7.478, 24.436], [8.713, 8.597, 20.471], [6.941, 9.882, 22.417], [5.192, 4.665, 24.382], [10.444, 7.156, 22.611], [5.191, 2.223, 24.427], [10.444, 9.885, 22.415], [6.944, 8.628, 24.003], [10.646, 9.646, 16.768], [6.731, 8.358, 18.932], [3.443, 9.879, 22.416], [8.596, 7.231, 18.96], [10.413, 4.752, 20.313], [1.902, 8.178, 17.103], [7.325, 5.589, 18.7], [1.692, 6.039, 22.912], [10.444, 8.626, 23.998], [1.694, 4.665, 24.384], [1.693, 2.222, 24.43], [9.93, 4.512, 15.25], [3.443, 8.628, 24.004], [3.442, 1.906, 22.611], [4.92, 7.883, 13.415], [5.116, 1.862, 18.384], [10.443, 3.372, 24.011], [6.943, 3.372, 24.009], [3.889, 2.831, 19.693], [3.545, 9.419, 17.187], [8.692, 4.665, 24.385], [10.431, 6.05, 18.76], [3.442, 4.629, 22.428], [6.901, 5.218, 15.72], [1.724, 5.97, 20.798], [5.192, 0.79, 22.897], [1.688, 7.478, 24.433], [6.943, 1.906, 22.615], [6.894, 9.378, 16.809], [3.326, 4.608, 20.301], [8.693, 2.223, 24.431], [3.286, 9.74, 20.376], [1.696, 0.573, 20.721], [8.688, 10.41, 16.5], [3.714, 8.28, 18.999], [1.692, 9.918, 24.369], [1.692, 7.179, 18.873], [8.693, 0.792, 22.898], [3.101, 5.663, 18.585], [8.08, 7.667, 16.93], [7.058, 9.934, 20.239], [3.443, 3.372, 24.007], [6.889, 9.376, 14.731], [4.352, 5.786, 12.891], [3.976, 2.056, 12.518], [7.051, 9.282, 12.21], [3.517, 10.82, 18.702], [3.519, 1.845, 15.16], [8.39, 1.039, 13.945], [9.406, 2.272, 12.394], [8.494, 2.112, 17.841], [4.907, 10.902, 16.479], [10.726, 3.075, 17.281], [10.449, 11.051, 18.539], [8.82, 6.408, 15.006], [1.086, 8.57, 13.207], [10.233, 8.545, 18.456], [7.521, 2.556, 15.422], [9.65, 9.438, 12.368], [5.329, 6.394, 17.929], [6.765, 10.872, 18.372], [1.775, 1.993, 18.591], [6.543, 2.684, 19.614], [1.531, 8.594, 20.32]]}, "run_times": ["melt and quench of 2 cells with the learned potential PET-MAD, 64 runs (166 atoms): 2,621 to 6,286 s each on 4 vCPUs (AMD EPYC, Intel Xeon).", "r²SCAN relaxation, 128 runs (166 atoms): 142 to 2,035 s each on 16 vCPUs (AMD EPYC, Intel Xeon).", "HSE06 single point, 4 runs (166 atoms): 445 to 639 s each on 16 vCPUs (AMD EPYC)."]}